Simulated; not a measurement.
{"formula": "CuInZrS3", "space_group": "Cmcm", "property": "quasiparticle band gap", "method": {"name": "G₀W₀ from r²SCAN with the DFT code's correction for the incomplete basis, without phonons or spin–orbit coupling, but for the values that name the coupling", "program": "The DFT code, with the basis correction from", "known_error": "In our tests on 40 compounds of Cu, G₀W₀ from r²SCAN with the basis correction and the self-energy's diagonal alone missed 26 measured band gaps by 0.3 eV on average (by 14% in the median) and by 0.8 at worst, and was too wide in 6 and too narrow in 20. It lay from 0.19 eV below to 0.78 eV above the 14 measured optical gaps, which excitons can lower, and differed from them by 7% in the median. Spin–orbit coupling was included in those tests."}, "notes": ["For the gap with spin–orbit coupling, each band edge is moved as the coupling moves it in r²SCAN.", "Coordinates of k are in the reciprocal axes of the conventional cell."], "caution": "Some of these results are doubtful; see the notes after them.", "structure": {"cell": {"a": 3.707, "b": 13.98, "c": 9.779}, "sites": [["Cu", "4c", 0, 0.4616, 0.25], ["In", "4c", 0, 0.74, 0.25], ["Zr", "4a", 0, 0, 0], ["S", "4c", 0, 0.0631, 0.25], ["S", "8f", 0, 0.3756, 0.0522]], "relaxed_in": "r²SCAN", "starting_structure": "a calculated one from the Alexandria database"}, "values": {"band_gap_eV": 1.35, "gap_type": "indirect, but nearly direct", "valence_top_at": "near k = (0.07, 1, 0)", "conduction_bottom_at": "Γ", "least_direct_gap_eV": 1.36, "least_direct_gap_at": "Γ", "numerical_error_eV": 0.26, "quasiparticle_weight_at_valence_top": 0.72, "quasiparticle_weight_at_conduction_bottom": 0.74, "gap_between_the_same_states_in_r²SCAN_eV": 0.72, "gap_between_the_same_states_with_bare_exchange_eV": 7.2, "band_gap_with_spin_orbit_eV": 1.34, "least_direct_gap_with_spin_orbit_eV": 1.36}, "ground_state": {"method": "r²SCAN", "program": "dft", "energy_above_hull_meV_per_atom": 25, "band_gap_eV": 0.69, "magnetic_order": "none"}, "notes_on_the_results": {"notes": ["Other k-points, in another valley or along a flat band, lie so near an edge in energy that whether the gap is direct is too close to tell. Taken at face value, the valence band is 0.02 eV lower at Γ than at a point near k = (0.07, 1, 0).", "In r²SCAN the valence-band top is at Γ, where G₀W₀'s band is too near its own top to tell which is higher.", "On 60 k-points, with the screening and the empty bands cut off at 100 eV, G₀W₀'s gap is an unconverged 1.19 eV between the final edge states. Extrapolating the mesh, from 24 and 60 points, changes that by +0.01 eV. The DFT code's own correction for the incomplete basis, taken from two further runs on that finer mesh, one without it and one with it and with the program's own choice of bands and screening cutoff, changes it by +0.14 eV. An edge lies between the mesh's points, where the correction is interpolated. The numerical error is about ±0.26 eV, mostly from the basis. The basis's share of that error isn't measured for this crystal, but is taken as 40% of the correction, and at least 0.25 eV.", "The compact d levels of Cu converge very slowly with the basis in GW, so where they form a band edge, the gap rests on the DFT code's correction for that basis, and may be off by a few tenths of an eV.", "Spin–orbit coupling changes r²SCAN's gap by under 0.02 eV.", "As is usual, this G₀W₀ takes only the self-energy's diagonal, and linearises the quasiparticle equation. The weights Z are from the runs without the basis correction.", "The DFT code gives the quasiparticle levels and their correction for the basis, and our own scripts extrapolate them in k-points and interpolate them onto a denser mesh of k-points."]}, "run_times": {"this_property": ["G₀W₀@r²SCAN quasiparticle energies with their ground state (12 atoms, 24 k-points, 637 bands, 100 eV screening cutoff): 42 s on 4 vCPUs (AMD EPYC).", "G₀W₀@r²SCAN quasiparticle energies with their ground state (12 atoms, 60 k-points, 637 bands, 100 eV screening cutoff): 41 s on 16 vCPUs (AMD EPYC).", "r²SCAN single point with band energies (12 atoms, 120 k-points, bands at 19 k-points): 10 s on 4 vCPUs (AMD EPYC).", "G₀W₀@r²SCAN quasiparticle energies without the basis correction, with their ground state (12 atoms, 60 k-points, 637 bands, 100 eV screening cutoff): 84 s on 4 vCPUs (Intel Xeon).", "G₀W₀@r²SCAN quasiparticle energies with the basis correction, with their ground state (12 atoms, 60 k-points, 391 bands, 100 eV screening cutoff): 78 s on 4 vCPUs (Intel Xeon).", "r²SCAN+SOC single point with band energies (12 atoms, 81 k-points, with a search for the band edges over many further k-points): 16 s on 16 vCPUs (AMD EPYC).", "Together these used 29 vCPU-minutes."]}}